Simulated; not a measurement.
{"formula": "BaCa2Ag4", "space_group": "Immm", "property": "electric field gradients and quadrupole couplings", "method": {"name": "r²SCAN", "program": "dft", "known_error": "In our tests on 74 crystals, 83 quadrupole couplings of various elements lay typically 10% from the measured ones, and within 25% four times in five, though small ones can be far off."}, "notes": ["The gradients are for atoms at rest. Vzz is the tensor's principal value of largest size. A coupling is the size of eQVzz/h, for the isotope's tabulated quadrupole moment Q (Stone, IAEA, INDC(NDS)-0833, 2021). A site's number counts its element's sites in the structure's order."], "caution": "Some of these results are doubtful; see the notes after them.", "structure": {"cell": {"a": 4.219, "b": 4.686, "c": 19.864}, "sites": [["Ba", "2a", 0, 0, 0], ["Ca", "4j", 0.5, 0, 0.311], ["Ag", "4i", 0, 0, 0.4282], ["Ag", "4j", 0.5, 0, 0.1512]], "relaxed_in": "r²SCAN", "starting_structure": "a calculated one from the Alexandria database"}, "values": {"sites": {"Ba": {"Vzz_1e21_V_per_m2": 0.91, "asymmetry": 0.51, "Vzz_axis": "along a", "isotope": "137Ba", "quadrupole_coupling_size_MHz": 5.2, "highest_NQR_line_MHz": 2.71}, "Ca": {"Vzz_1e21_V_per_m2": -0.4, "asymmetry": 0.07, "isotope": "43Ca", "quadrupole_coupling_size_MHz": 0.395, "highest_NQR_line_MHz": 0.085}, "Ag1": {"Vzz_1e21_V_per_m2": 9.63, "asymmetry": 0.44}, "Ag2": {"Vzz_1e21_V_per_m2": -4.75, "asymmetry": 0.88}}}, "ground_state": {"method": "r²SCAN", "program": "dft", "energy_above_hull_meV_per_atom": 17, "magnetic_order": "none"}, "notes_on_the_results": {"notes": ["At Ba, a coarser mesh of k-points changes the gradient by 10%.", "At Ca, Ag1 and Ag2, a coarser mesh of k-points may change the gradient by up to a quarter, or by 0.04 × 10²¹ V/m² where it is small.", "Where the asymmetry is near 1, Vzz's sign and axis say little."]}, "run_times": {"this_property": ["r²SCAN single point with electric field gradients, 2 runs (7 atoms): 13 s (1,125 k-points) and 24 s (2,160 k-points) on 16 vCPUs (AMD EPYC)."]}}